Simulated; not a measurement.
{"formula": "C12H24Br2FeN24O6", "space_group": "P-1", "property": "surface energy and band edges", "of": {"face": "(1 -1 0)", "termination": "O (out of NO2), with H (out of 3 H) at 0.20 Å, H at 0.34 Å, H (out of 3 H) at 0.44 Å, Br (out of BrO) at 0.58 Å, O (out of BrO) at 0.80 Å, 2 H (out of 3 H) at 0.98 Å, 2 H (out of 3 H) at 1.26 Å, H at 1.38 Å, NO (out of NO2) at 1.53 Å and C2N at 1.71 Å beneath it as cut"}, "method": {"name": "r²SCAN+rVV10 on a slab, with HSE06 for the band edges that are marked so", "program": "dft", "known_error": "In our tests on ten faces, ionisation energies were on average 0.4 eV off in HSE06 and 0.8 in r²SCAN, and up to 1.1 and 1.7 too low (MgO), and seven faces' affinities 0.3 and 0.4 eV off on average, and up to 0.9 and 1.2; the surface energy is untested."}, "notes": ["Layers, chains or molecules can stay where the learned potential left them, with forces under the limit, so the outer atoms' moves are unsure.", "The cut isn't flat, but goes round some atoms.", "The slab is bare and stoichiometric. A learned potential (PET-OMat) chose its cut and starting positions, from which r²SCAN+rVV10 relaxed it, with its middle held. A reconstruction may have been missed."], "caution": "Some of these results are doubtful; see the notes after them.", "values": {"surface_energy_J_per_m2": 0.25, "ionisation_energy_eV": 5.08, "electron_affinity_eV": 4.45, "ionisation_energy_hse06_eV": 5.95, "electron_affinity_hse06_eV": 4.04, "gap_at_face_eV": 0.63, "tensile_surface_stress_averaged_over_directions_N_per_m": 0.0, "outer_atoms_move_out_from_slab_middle_A": {"O": -0.68}}, "structure": {"cell": {"a": 7.188, "b": 8.122, "c": 12.306, "alpha": 77.65, "beta": 75.57, "gamma": 88.95}, "sites": [["Fe", "1a", 0, 0, 0], ["C", "2i", 0.0678, 0.9676, 0.6705], ["C", "2i", 0.1343, 0.1638, 0.7538], ["C", "2i", 0.2656, 0.2662, 0.01], ["C", "2i", 0.4689, 0.7864, 0.1089], ["C", "2i", 0.4751, 0.1516, 0.2816], ["C", "2i", 0.4868, 0.6215, 0.655], ["O", "2i", -0.0025, 0.5104, 0.1349], ["O", "2i", 0.0794, 0.4425, 0.3411], ["O", "2i", 0.1481, 0.7951, 0.9971], ["N", "2i", 0.0063, 0.0833, 0.2199], ["N", "2i", 0.0379, 0.0397, 0.8333], ["N", "2i", 0.1589, 0.1228, 0.6501], ["N", "2i", 0.2365, 0.1309, 0.9732], ["N", "2i", 0.2717, 0.2199, 0.5514], ["N", "2i", 0.2959, 0.1409, 0.4729], ["N", "2i", 0.3785, 0.6029, 0.7591], ["N", "2i", 0.4013, 0.7471, 0.7989], ["N", "2i", 0.4174, 0.2247, 0.3743], ["N", "2i", 0.4052, 0.0971, 0.8978], ["N", "2i", 0.4493, 0.54, 0.034], ["N", "2i", 0.4516, 0.322, 0.9598], ["H", "2i", 0.0307, 0.6034, 0.5951], ["H", "2i", 0.0405, 0.4864, 0.2067], ["H", "2i", 0.0645, 0.9009, 0.6039], ["H", "2i", 0.0866, 0.6849, 0.0428], ["H", "2i", 0.1405, 0.5188, 0.8378], ["H", "2i", 0.1329, 0.5332, 0.3668], ["H", "2i", 0.1904, 0.2791, 0.7652], ["H", "2i", 0.1624, 0.3278, 0.0668], ["H", "2i", 0.2356, 0.7806, 0.924], ["H", "2i", 0.3223, 0.7733, 0.1598], ["H", "2i", 0.4245, 0.0274, 0.2811], ["H", "2i", 0.5064, 0.5313, 0.6006], ["Br", "2i", 0.2617, 0.7338, 0.4312]], "relaxed_in": "r²SCAN+rVV10", "starting_structure": "a measured one from the Crystallography Open Database", "slab": {"atoms": 207, "thickness_A": 16.0, "surface_cell": {"a": 10.95, "b": 12.31, "gamma": 71.2}}}, "ground_state": {"method": "r²SCAN+rVV10", "program": "dft", "energy_above_hull_meV_per_atom": 339, "magnetic_order": "none"}, "notes_on_the_results": {"notes": ["The band edges in HSE06 rest on its gap for the crystal, of 1.91 eV. If this gap lies between the filled and the empty d levels of Fe, HSE06 may overstate it, since in pyrite it sets such levels over 1 eV farther apart than GW does (Zhang and Jiang, 2021, Front. Chem. 9, 747972).", "The cut breaks only hydrogen bonds, 1.6 H···Br (2.33 Å) and 1.6 H···N (1.76 Å) per nm², for the two new faces together.", "Another cut of this face gives 0.26 J/m².", "The remaining notes are on the crystal's structure and ground state.", "Its volume ends 6% smaller than in the measured structure from which it began. The calculation leaves out thermal and zero-point expansion.", "At its size, the gap in r²SCAN+rVV10 is typically 20 to 40% too narrow, by our tests, and can be under half the real one."]}, "run_times": {"this_property": ["The learned potential PET-OMat, first guess at the structure, which DFT may not use (69 atoms): 41 s on 4 vCPUs (AMD EPYC).", "The learned potential PET-OMat, screening and relaxations of candidate slabs, 6 runs: from 11 s (at most 128 atoms) to 17 min (at most 200 atoms, 7 faces) on 16 vCPUs, summing to 45 min.", "r²SCAN+rVV10 single point, 20 runs: from 29 s (69 atoms, 60 k-points) to 15 min (207 atoms, 32 k-points, cell with vacuum) on 16 vCPUs, summing to 70 min.", "r²SCAN+rVV10 relaxation in a fixed cell, 8 runs (cell with vacuum): from 2.5 min (138 atoms, 6 k-points, 12 steps) to 8.3 min (138 atoms, 8 k-points, 34 steps) on 16 vCPUs (Intel Xeon), summing to 32 min.", "r²SCAN+rVV10 single point with band energies, 5 runs: from 21 s (69 atoms, 36 k-points, bands at 1 k-point) to 6.9 min (207 atoms, 12 k-points, bands at 17 k-points, cell with vacuum) on 16 vCPUs (Intel Xeon), summing to 14 min.", "HSE06 single point with band energies (69 atoms, 18 k-points, bands at 1 k-point): 79 s on 32 vCPUs (Intel Xeon).", "HSE06 single point, 3 runs (138 atoms, 4 k-points, cell with vacuum): 5.4 to 5.9 min each on 16 vCPUs (Intel Xeon), summing to 17 min.", "Together these used 48 vCPU-hours.", "These runs were for 5 cuts of its faces together."]}}